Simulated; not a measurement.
{"material": "amorphous Hf₅₆Y₃₄Ta₁₀ oxide", "nominal_atomic_percent": {"Hf": 19.44, "O": 65.28, "Ta": 3.47, "Y": 11.81}, "how_its_cells_were_made": "The learned potential PET-MAD-S 1.6 cooled 6 melts of about 100 atoms (starting temperature 4300 to 4500 K) at 97 to 300 K/ps, with its pressure corrected to DFT's, to 45% of their starting temperature, and then to 300 K in a few ps. VASP, in r²SCAN+rVV10 without spin, then relaxed each glass's atoms and volume at 0 K. Springs kept the hot anions from pairing. So fast a quench leaves more disorder than a real glass has, and the composition may really crystallise or unmix.", "cell": "Number 3 of 6. One cell's values scatter about the glass's.", "atoms_in_the_cell": {"Hf": 19, "O": 66, "Ta": 4, "Y": 12}, "structure": {"method": "A learned potential's quench, last relaxed in r²SCAN+rVV10 by our DFT code.", "cubic_cell_side_angstrom": 10.994, "positions_angstrom": {"Hf": [[2.16, 0.97, 3.54], [7.92, 6.3, 9.13], [0.42, 10.98, 0.37], [2.94, 5.12, 9.59], [3.09, 2.99, 0.98], [5.51, 6.65, 4.2], [8.16, 8.22, 3.07], [8.46, 8.75, 10.96], [6.81, 10.33, 5.38], [8.56, 1.92, 6.82], [10.86, 3.03, 1.89], [1.8, 6.9, 6.44], [1.74, 8.8, 2.82], [3.25, 8.89, 10.48], [8.3, 3.8, 0.21], [10.88, 6.4, 0.55], [4.75, 7.72, 7.93], [6.72, 10.15, 8.69], [3.38, 0.91, 9.58]], "O": [[1.62, 9.47, 0.82], [1.03, 5.44, 10.15], [4.1, 5.88, 3.13], [7.27, 7.12, 10.91], [10.5, 4.23, 3.63], [0.85, 3.08, 7.06], [1.21, 6.96, 1.91], [2.06, 3.16, 4.61], [5.51, 0.89, 8.8], [4.53, 3.82, 8.51], [4.27, 8.15, 1.16], [10.31, 1.38, 5.72], [9.35, 3.75, 5.92], [9.21, 4.71, 9.6], [1.47, 1.5, 1.42], [7.67, 1.27, 4.84], [7.62, 10.64, 10.44], [5.72, 9.38, 6.93], [3.85, 4.79, 0.39], [8.1, 5.94, 7.19], [0.01, 7.16, 7.31], [9.8, 7.21, 9.99], [6.93, 4.43, 1.55], [0.88, 5.26, 5.49], [1.54, 4.12, 1.72], [9.83, 1.8, 8.28], [10.22, 2.56, 0.04], [3.75, 2.08, 2.73], [4.6, 2.26, 10.76], [1.27, 0.64, 9.71], [2.27, 3.07, 10.0], [0.55, 10.26, 3.25], [7.44, 9.63, 1.65], [0.24, 1.88, 3.55], [7.05, 2.9, 7.76], [6.36, 0.9, 2.17], [8.16, 8.56, 8.81], [4.95, 6.6, 6.09], [9.54, 7.92, 1.53], [7.74, 0.04, 7.11], [5.98, 6.31, 8.47], [3.92, 10.71, 0.21], [6.67, 5.01, 4.61], [3.01, 1.38, 7.63], [3.65, 7.01, 9.63], [7.38, 2.07, 10.68], [9.62, 0.17, 1.52], [1.9, 7.53, 4.45], [8.55, 9.64, 4.48], [5.13, 0.32, 4.94], [6.72, 4.46, 9.99], [1.37, 8.33, 9.5], [3.18, 10.16, 3.17], [1.99, 0.44, 5.43], [3.06, 8.35, 6.85], [4.92, 3.28, 5.67], [5.4, 8.9, 9.5], [10.84, 9.82, 7.42], [6.86, 6.77, 2.61], [3.27, 10.07, 8.74], [9.77, 4.92, 1.3], [10.18, 9.78, 10.24], [6.13, 8.72, 4.08], [9.07, 6.78, 4.1], [8.66, 2.47, 2.08], [2.68, 5.47, 7.55]], "Ta": [[10.73, 8.57, 8.75], [0.17, 3.16, 5.18], [7.83, 0.77, 1.06], [5.9, 2.79, 9.37]], "Y": [[5.51, 6.17, 0.88], [0.71, 0.77, 7.44], [0.01, 3.45, 9.24], [3.07, 3.35, 6.68], [8.27, 4.88, 3.17], [3.66, 10.51, 6.52], [1.94, 5.45, 3.44], [9.74, 5.96, 5.92], [9.65, 0.38, 3.86], [5.68, 2.25, 4.01], [5.05, 9.99, 2.04], [6.17, 4.81, 6.78]]}}, "density": {"method": "The volume that VASP's r²SCAN+rVV10 gave after the learned potential's quench.", "known_error": "It was 4% from the measured density (root mean square) in 45 oxide glasses and dense films.", "g_per_cm3": 7.8}, "thermal_conductivity": {"method": "Calculated by the harmonic theory of Allen and Feldman, in r²SCAN+rVV10 without spin, by our plane-wave PAW DFT code. That relaxed the cell's atoms again at its volume, to 0.003 eV/Å, and found its force constants by perturbation theory, at 500 eV and Γ. They were interpolated to 4×4×4 wavevectors, with the long-ranged forces of the Born charges. A mode's diffusivity sums its couplings to the others by the heat flux, and we gave that sum's delta function a Gaussian's standard deviation of 1.1 meV, which is four spacings of the lower half of the modes. The modes have Bose–Einstein statistics, and the structure is frozen at every temperature. Anharmonicity, the long free paths of sound waves, any electrons' heat and a film's interfaces are left out.", "known_error": "It usually reads low, and it failed its check on films. For about 55 bulk oxide glasses at room temperature, it gave a median 0.8 of the measured value, and 0.65 to 1.1 for eight in ten. About a quarter of those were measured as diffusivities, which we multiplied by our own heat capacities. For 19 oxide and nitride films the median was 0.8 too, but that range was 0.5 to 1.6, and it predicted the changes between one laboratory's films no better than assuming none. In–Zn and In–Ga–Zn oxides read 0.45 to 0.75, and no oxide of Hf or Zr could be checked. Other temperatures are nearly unchecked, and the cold values can be much lower still, as Si₃N₄'s was at 100 K.", "at_300_k_w_per_m_k": 0.827, "along_x_y_and_z_at_300_k_w_per_m_k": [0.802, 0.83, 0.849], "by_temperature_w_per_m_k": {"100 K": 0.43, "150 K": 0.584, "200 K": 0.694, "250 K": 0.772, "300 K": 0.827, "400 K": 0.895, "500 K": 0.932, "600 K": 0.954}}, "dielectric_response": {"method": "Perturbation theory in r²SCAN+rVV10 by our DFT code, on a shifted 2×2×2 mesh, with the ions' part from the harmonic modes at Γ. One soft mode can dominate that part in a cell.", "known_error": "These weren't themselves checked against measurements. In 356 oxide cells both constants were a median 2% above those of a method in VASP, whose static constant erred by about 25% against measured oxides. That one was 1.6 to 1.8 times too high for five of nine films with much La or Zr, and only 0.4 to 0.6 of the four highest measured constants, those of Nb₂O₅, SrTa₂O₆, LaLuO₃ and a bismuth borate.", "electronic_dielectric_constant": 4.2, "static_dielectric_constant": 20.2, "mean_born_charges_e": {"Hf": 4.88, "O": -2.47, "Ta": 5.78, "Y": 3.95}}, "notes_on_the_results": {"remarks": ["2 of the 6 melts showed Bragg peaks at first, and ended amorphous only when cooled again, faster."]}, "run_times": ["r²SCAN+rVV10 relaxation, perturbation theory with a field and Allen–Feldman sums in our DFT code (101 atoms): 812 s on 16 vCPUs (AMD EPYC)."]}